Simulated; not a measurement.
{"formula": "Mg30CrTiO32", "space_group": "P4/mmm", "property": "band gap", "method": {"name": "HSE06, without phonons or spin–orbit coupling", "program": "dft", "known_error": "In our tests on 44 magnetic insulators of 3d metals, HSE06 missed the measured gap, mostly an edge of absorption, by 0.7 eV on average, and was usually too wide."}, "notes": ["Whether the gap is direct is left open, since the calculated cell is nearly 32 copies of a smaller one, whose bands it folds together.", "HSE06 can hold up moments and open a false gap in a compound that is really a metal, as many with one d electron or a mixed valence are.", "The remaining notes are on the crystal's structure and ground state.", "r²SCAN+U can choose the wrong magnetic order, or give one to a crystal that really has none."], "caution": "The crystal's structure or ground state is in some doubt; see the notes after the results.", "structure": {"cell": {"a": 8.418, "c": 8.496}, "sites": [["Mg", "1a", 0, 0, 0], ["Mg", "1c", 0.5, 0.5, 0], ["Mg", "2e", 0, 0.5, 0.5], ["Mg", "2f", 0, 0.5, 0], ["Mg", "4j", 0.25, 0.25, 0], ["Mg", "4k", 0.2493, 0.2493, 0.5], ["Mg", "8s", 0.249, 0, 0.2477], ["Mg", "8t", 0.2486, 0.5, 0.2486], ["Cr", "1b", 0, 0, 0.5], ["Ti", "1d", 0.5, 0.5, 0.5], ["O", "2g", 0, 0, 0.2343], ["O", "2h", 0.5, 0.5, 0.2434], ["O", "4i", 0, 0.5, 0.2499], ["O", "4l", 0.2527, 0, 0], ["O", "4m", 0.2491, 0, 0.5], ["O", "4n", 0.2496, 0.5, 0], ["O", "4o", 0.2427, 0.5, 0.5], ["O", "8r", 0.25, 0.25, 0.2506]], "relaxed_in": "r²SCAN+U (U = 1 eV on Cr and 1.4 eV on Ti)", "starting_structure": "a calculated one from the Materials Project"}, "values": {"band_gap_eV": 2.01, "gap_type": null, "least_direct_gap_eV": null, "sizes_of_the_largest_moments_within_atomic_spheres_μB": {"Cr": 3.17, "Ti": 1.33}}, "ground_state": {"method": "r²SCAN+U", "program": "dft", "energy_above_hull_meV_per_atom": 44, "band_gap_eV": 1.52, "magnetic_order": "ferrimagnetic", "kind_of_order_is_decided_in_this_method": false}, "notes_on_the_results": {"notes": ["The remaining notes are on the crystal's structure and ground state.", "The lowest calculated mixture of competing phases rests on the fitted energy of Cr, with which that metal's compounds are usually off by 0.1 eV for each of its atoms, and seldom by over 0.3. Alloys and other metal-rich compounds of Cr are left out in r²SCAN+U, and one of them might lower the mixture.", "The magnetic order is undecided, since the lowest states are too close to rank with confidence."]}, "run_times": {"this_property": ["HSE06 single point with band energies, 2 runs (64 atoms, 12 k-points, bands at 4 k-points, spin-polarised): 2.6 to 2.7 min each on 32 vCPUs (Intel Xeon).", "PBEsol+U single point, 2 runs (64 atoms, 4 k-points, spin-polarised): 37 to 49 s each on 4 vCPUs (Intel Xeon).", "PBEsol+U search for the lowest filling of the orbitals (64 atoms, 4 k-points, spin-polarised, light settings): 2.9 min on 16 vCPUs (Intel Xeon).", "Together these used 3.7 vCPU-hours."]}}